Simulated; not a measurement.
{"formula": "Bi4In2S9", "space_group": "P-3c1", "property": "point defect", "of": {"defect": "Sn on Bi's site", "site": ["Bi", "4d", "1/3", "2/3", 0.02]}, "method": {"name": "DD-RSH-CAM supercell at one k-point, with the atoms held where r²SCAN+rVV10 left them after a search in PBEsol, and corrected for its size", "program": "VASP 6.6.1, with our DFT code for the band gap and the permittivities, and pydefect 0.10.1 for the correction", "known_error": "Seventeen donors' levels were 0.19 eV from measured ones on average, but the six deeper than 0.1 eV were 0.4 off and the worst 1.7."}, "notes": ["VASP then ran DD-RSH-CAM on four of the defect's structures and on the perfect cell, with the atoms held. Those are the states that were stable in r²SCAN or might become so, and the hybrid hasn't tested any other charge. The valence-band top is the perfect cell's highest level, moved by r²SCAN's step from its k-point to the true top, and the gap of 1.2 eV is DD-RSH-CAM's by our DFT code. These values leave out spin–orbit coupling, which narrows the ground state's gap by 0.34 eV. DD-RSH-CAM's share of exact exchange falls from 100% at short range to 10% at long range, which is the inverse of the crystal's electronic permittivity, and is half way between at 0.4 Å.", "Only the nearest neighbours are listed, so longer bonds may be left out.", "The remaining notes are on the crystal's structure and ground state.", "The ground state's band edges weren't searched for again with spin–orbit coupling, so its gap with that may be too wide. The ground state's two gaps alone don't show whether spin–orbit coupling has inverted the bands.", "Without spin–orbit coupling, the gap in r²SCAN+rVV10 of a compound of Pb, Bi or Po can be far wider than the real one, as it is in PbTe and Bi₂Te₃.", "With spin–orbit coupling a gap in r²SCAN+rVV10 is usually too narrow, unless the bands are inverted, so it needn't be nearer the real one than the gap without."], "caution": "Some of these results are doubtful; see the notes after them.", "values": {"host_band_gap_eV": 1.24, "stable_charges": [1, -1], "further_charges_may_be_stable": true, "transition_levels": [{"charges": "+1/-1", "above_valence_band_eV": 0.72, "below_conduction_band_eV": 0.52}]}, "structure": {"cell": {"a": 6.896, "c": 18.559}, "sites": [["Bi", "4d", "1/3", "2/3", 0.02], ["Bi", "4d", "1/3", "2/3", 0.3137], ["In", "4c", 0, 0, 0.1509], ["S", "6f", 0.2833, 0, 0.25], ["S", "12g", 0.0316, 0.348, 0.9142]], "relaxed_in": "r²SCAN+rVV10", "starting_structure": "a calculated one from the Alexandria database"}, "ground_state": {"method": "r²SCAN+rVV10", "program": "our DFT code", "energy_above_hull_meV_per_atom": 69, "magnetic_order": "none"}, "notes_on_the_results": {"notes": ["Charges from +1 to −1 were calculated, in a supercell of 90 atoms whose images lie 11.9 Å apart. There, at one mean-value k-point, away from Γ, VASP relaxed ten defect structures with PBEsol, and then, with r²SCAN+rVV10, the best at each charge that the defect held. A relaxation stops, often at its first step in the second functional, once it is predicted to gain under 4 meV more in the first or 8 meV in the second, and that gain is counted. One that runs out of steps may have up to 50 meV left. The size correction (after Kumagai and Oba) uses a static permittivity of 36 to 42 by axis. Of two sites it is on the one that is lowest at a charge of −1, by 0.15 eV in PBEsol. Its other charges were started only there, and on another site its levels may differ.", "As the Fermi level rises through the gap, the defect's charge goes from +1 to −1. (+1/−1) lies 0.72 eV above the valence-band top and 0.52 eV below the conduction-band bottom. It takes more than one electron at once, but there the charge 0 lies 0.10 eV higher, so near that a negative U isn't shown.", "Counting from the valence-band top, the study from r²SCAN+rVV10's energies, in HSE06's gap of 1.3 eV, has (+1/0) at 0.65 eV; (0/−1) at 0.68 eV. That puts (+1/0) 0.61 eV and (0/−1) 0.58 eV below HSE06's conduction-band bottom. That study's energy at a charge of 0 isn't plain r²SCAN's, whose self-interaction tends to spread a carrier. The trapped electron's energy is taken from its orbital, as calculated in the same structure without that carrier. Not all of that study's levels are settled.", "At a charge of −1, it has 6 S at 2.76 to 2.95 Å, where Bi had 6 S at 2.75 to 2.90 Å. At a charge of +1, it has 6 S at 2.56 to 2.72 Å, where Bi had 6 S at 2.75 to 2.90 Å.", "With self-interaction taken out, the study in r²SCAN traps an electron 0.61 eV from the conduction-band bottom, at a charge of 0. Methods can differ by half an eV or more on such a carrier, even on one structure."]}, "run_times": {"this_property": ["Our DFT code, r²SCAN DFPT permittivity and Born charges with their ground state (30 atoms, 36 k-points, further k-points of its own for the field's response): 2.1 min on 16 vCPUs (Intel Xeon).", "Our DFT code, RPA@r²SCAN dielectric matrix at one q-point with its ground state (30 atoms, 4 k-points, 3,188 empty bands, 100 eV screening cutoff): 3.2 min on 16 vCPUs (AMD EPYC).", "Our DFT code, DD-RSH-CAM single point (30 atoms, 36 k-points): 1.8 min on 32 vCPUs (AMD EPYC).", "Our DFT code, r²SCAN single point (30 atoms, 36 k-points): 43 s on 4 vCPUs (Intel Xeon Platinum 8259CL).", "Our DFT code, r²SCAN single point (30 atoms, 72 k-points): 13 s on 16 vCPUs (AMD EPYC).", "Our DFT code, r²SCAN single point with band energies, 2 runs (30 atoms, 36 k-points): 11 s (bands at 4 k-points) and 26 s (bands at 48 k-points) on 16 vCPUs (AMD EPYC).", "Our DFT code, HSE06 single point (30 atoms, 36 k-points): 3.1 min on 32 vCPUs (AMD EPYC).", "Our DFT code, r²SCAN single point with band energies (30 atoms, 36 k-points, bands at 4 k-points): 18 s on 4 vCPUs (AMD EPYC 9R45).", "Our DFT code, r²SCAN DFPT Γ-point phonons, permittivity and Born charges with their ground state (30 atoms, 36 k-points, further k-points of its own for the field's response): 11 s on one H100 GPU.", "pydefect, finite-size charge corrections, 17 runs: 2 to 4 s each on 4 vCPUs, summing to 46 s.", "Its runs, timed or not, include those on the perfect crystal, and the semilocal search for the defect's structures."]}}